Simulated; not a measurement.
{"formula": "VRh4CuGa2", "space_group": "P4/mmm", "property": "magnetic moments under pressure", "method": {"name": "r²SCAN, from cells of slightly less and more volume with the shape and atoms relaxed, at 0 K", "program": "dft", "known_error": "In our tests of r²SCAN on three strongly magnetic metals, the net moment's fall with pressure was within 12% of the measured one in two of them, but three times too small in YFe₂, and in 29 crystals whose d ln m/d ln V was 1 or more, another meta-GGA found no magnetic order in half, and typically differed by a factor of two in the rest."}, "notes": ["The remaining notes are on the crystal's structure and ground state.", "r²SCAN can give a metal moments that are too large, or that the real one lacks, and can choose the wrong order."], "caution": "The crystal's structure or ground state is in some doubt; see the notes after the results.", "structure": {"cell": {"a": 4.202, "c": 6.03}, "sites": [["V", "1a", 0, 0, 0], ["Rh", "4i", 0, 0.5, 0.2469], ["Cu", "1d", 0.5, 0.5, 0.5], ["Ga", "1b", 0, 0, 0.5], ["Ga", "1c", 0.5, 0.5, 0]], "relaxed_in": "r²SCAN", "starting_structure": "a calculated one from the Open Quantum Materials Database"}, "values": {"log_moment_slope_with_log_volume": 1.6, "hydrostatic_bulk_modulus_GPa": 219}, "ground_state": {"method": "r²SCAN", "program": "dft", "energy_above_hull_meV_per_atom": 0, "magnetic_order": "ferromagnetic"}, "notes_on_the_results": {"notes": ["With 2% less and more volume (steps of 0.02 in ln V), and the shape and atoms relaxed, in the same magnetic order, the pressure changes by +4.61 and −4.17 GPa, which is a bulk modulus of 219 GPa. Each 1% of volume changes a by 0.32% and c by 0.35%.", "The integral of the spin density's size, which is 0.10 μB per atom, changes by −3.16% when squeezed and by +3.24% when stretched, so d ln m/d ln V is 1.60. The net moment changes by −0.015 and +0.015 μB per formula unit.", "The remaining notes are on the crystal's structure and ground state.", "In its magnetic order, a distortion shifts atoms by up to 0.01 Å, which is averaged out in the structure that is given."]}, "run_times": {"this_property": ["r²SCAN relaxation in a fixed cell, 7 runs (16 atoms, 392 k-points, spin-polarised): from 28 s (3 steps) to 46 s (4 steps) on 16 vCPUs (AMD EPYC), summing to 4.3 min."]}}